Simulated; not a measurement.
{"material": "amorphous P₁O₂.₁₄N₀.₂₄ on monolayer WS₂", "family": "amorphous insulators on monolayer channels", "design": {"channel": "WS2", "host": "P", "guest": null, "share": 0.1, "nitrogen": 0.1}, "what": "one periodic stack of amorphous P₁O₂.₁₄N₀.₂₄ and monolayer WS₂, with two interfaces", "formula": "W12H8N9O83P37S24", "method": "A stack is periodic, with one perfect trigonal prismatic sheet of 12 formula units between the two faces of a film of the insulator. The film was melted and quenched alone by the learned potential PET-MAD, with every mass set to 25 u, and four hydrogens on each face, which extra anions balance (two H₂O in an oxide). Restraints kept it within 21 Å, the anions apart, and each hydrogen on an anion near its face. That potential, with D3's dispersion, laid the sheet on the film and set the stack's height. Then r²SCAN+rVV10 relaxed its atoms for up to about eight steps at Γ, and r²SCAN at one other k-point lined up the sheet and the film's middle by the potentials at their atoms. The insulator's edges are medians over 4 cells of the glass alone, which PET-MAD quenched and r²SCAN relaxed. They are from PBE0 with 1/ε∞ of exact exchange, in one snapshot of PET-MAD's zero-point and 300 K vibrations. The sheet is cut from the 2H crystal, as r²SCAN+rVV10 relaxes that. Its edges are the free sheet's in HSE06, each moved as spin–orbit coupling moves r²SCAN's. The code is our DFT code, but for the crystal, the spin–orbit shifts and the glass's ε∞, which are VASP's.", "check_against_measurements": {"summary": "This method failed its check, against 20 barriers for holes by photoemission on MoS₂ and WS₂ of one or more layers. A change of insulator was 1.31 eV off (root mean square), where 0.5 was allowed and predicting no change gives 1.28. The values were 1.0 eV off, and the worst, one each of TiO₂ and ZnO, 2.5 eV. Three changes of channel on silica were 0.95 eV off, against 0.57. Six conduction edges by internal photoemission were from 0.4 eV too low to 1.4 eV too high. These figures are from before hydrogen was tethered to the anions in the melt. The channel's gap, which the barrier for electrons subtracts, is unchecked, as are the density, the permittivity and the bonds.", "properties": {}}, "caveats": ["The barriers rest on the dipoles of the film's faces, which the potential and the assumed amount of hydrogen set, and the standard errors leave that out. The potential feels no long-range field, and nothing keeps a film unpolarised. So a stack's barriers are for the film's middle, between faces whose own can differ by 2 eV. An insulator that is grown on a sheet may meet it quite differently, and its screening of the sheet's gap isn't included.", "A stack has a gap if r²SCAN gives it over 0.3 eV at its one k-point. The others are averaged in, and the mean is unsound if they are the majority.", "By our own rule, a cell is partly crystallised if its cations' strongest Bragg peak is over half a perfect crystal's. Glassy ones have 0.15 to 0.4 of it, and some lie between.", "The hybrid's gaps of these glasses can miss those of real films by about 2 eV either way. Silica's is 9.9 eV against a measured 8.9 (Afanas'ev and Stesmans, 2000).", "The quick quench leaves defects in some films, such as molecules of water, or silicon with under four anions."], "this_stack": {"electron_barrier_ev": 2.873, "hole_barrier_ev": 3.714, "r2scan_gap_at_one_k_point_ev": 2.472}, "mean_of_all_stacks": {"electron_barrier_ev": null, "hole_barrier_ev": null, "percent_with_a_gap": 43.75}, "partly_crystallised": false, "strongest_bragg_peak_of_the_cations": 0.296, "closest_pair_across_without_hydrogen": {"atoms": "S–O", "angstrom": 2.97}, "hydrogens_on_no_anion": 0, "oxygens_with_two_or_more_hydrogens": 1, "quench_ps": 15.0, "structure_from_learned_potential": {"lattice_angstrom": [[10.97, 0.0, 0.0], [-5.485, 9.5, 0.0], [0.0, 0.0, 28.501]], "sites_fractional": [["W", 0.1643, 0.6631, 0.0558], ["S", 0.8304, 0.3304, 0.0011], ["S", 0.8316, 0.3305, 0.111], ["W", 0.3314, 0.9967, 0.056], ["S", 0.996, 0.6623, 0.002], ["S", 0.9984, 0.6634, 0.1106], ["W", 0.1638, 0.1631, 0.0554], ["S", 0.8305, 0.8291, 0.0013], ["S", 0.8302, 0.829, 0.1109], ["W", 0.33, 0.4963, 0.0555], ["S", 0.9966, 0.1627, 0.0006], ["S", 0.998, 0.1637, 0.1104], ["W", 0.4975, 0.8298, 0.0565], ["S", 0.1638, 0.4973, 0.0007], ["S", 0.1638, 0.4966, 0.1104], ["W", 0.4968, 0.329, 0.0554], ["S", 0.1637, 0.9948, 0.0013], ["S", 0.1643, 0.997, 0.1106], ["W", 0.6632, 0.6629, 0.0559], ["S", 0.3307, 0.33, 0.0006], ["S", 0.3305, 0.3301, 0.1101], ["W", 0.8305, 0.9963, 0.056], ["S", 0.4972, 0.6636, 0.0011], ["S", 0.496, 0.6618, 0.1107], ["W", 0.6645, 0.1632, 0.0562], ["S", 0.3319, 0.8301, 0.0017], ["S", 0.3299, 0.8299, 0.111], ["W", 0.8301, 0.4959, 0.0563], ["S", 0.498, 0.1624, 0.001], ["S", 0.4973, 0.1636, 0.1108], ["W", 0.9969, 0.8294, 0.0562], ["S", 0.6647, 0.4969, 0.001], ["S", 0.6622, 0.4957, 0.1102], ["W", 0.9971, 0.3298, 0.0556], ["S", 0.6634, 0.9957, 0.0018], ["S", 0.6646, 0.9968, 0.1113], ["N", 0.845, 0.1015, 0.3712], ["O", 0.5743, 0.4352, 0.4797], ["O", 0.3581, 0.9612, 0.6946], ["P", 0.7414, 0.0256, 0.4188], ["O", 0.2824, 0.2496, 0.4747], ["P", 0.1941, 0.7264, 0.2671], ["O", 0.0682, 0.0723, 0.842], ["P", 0.0782, 0.5023, 0.4247], ["O", 0.2547, 0.4973, 0.7843], ["O", 0.0556, 0.6607, 0.2374], ["O", 0.1555, 0.7913, 0.6134], ["P", 0.6341, 0.2448, 0.819], ["P", 0.0566, 0.9152, 0.7288], ["O", 0.9571, 0.9631, 0.7234], ["P", 0.2164, 0.4729, 0.2572], ["O", 0.2039, 0.591, 0.2847], ["P", 0.2498, 0.8356, 0.8833], ["P", 0.4706, 0.9117, 0.674], ["P", 0.0579, 0.6766, 0.3582], ["P", 0.3905, 0.0008, 0.51], ["O", 0.6289, 0.6478, 0.2155], ["P", 0.3382, 0.4938, 0.8302], ["N", 0.9307, 0.905, 0.3571], ["O", 0.5409, 0.3246, 0.8266], ["O", 0.059, 0.3674, 0.2405], ["O", 0.8563, 0.4148, 0.2472], ["N", 0.1449, 0.0535, 0.4133], ["O", 0.0645, 0.6035, 0.6757], ["P", 0.6135, 0.3396, 0.7236], ["O", 0.9242, 0.8435, 0.4461], ["O", 0.7117, 0.7706, 0.4979], ["O", 0.0676, 0.4166, 0.7243], ["O", 0.1734, 0.4134, 0.5641], ["O", 0.5546, 0.4188, 0.3871], ["O", 0.8236, 0.6708, 0.5477], ["O", 0.3338, 0.9018, 0.393], ["O", 0.2754, 0.0091, 0.4791], ["P", 0.2715, 0.1314, 0.4488], ["N", 0.8864, 0.6636, 0.6321], ["O", 0.9914, 0.5942, 0.8127], ["N", 0.4229, 0.5411, 0.6044], ["P", 0.7647, 0.7815, 0.4488], ["O", 0.02, 0.3586, 0.3956], ["O", 0.5092, 0.2206, 0.3296], ["O", 0.1565, 0.7694, 0.3165], ["P", 0.7928, 0.5566, 0.5913], ["O", 0.3196, 0.8339, 0.2446], ["O", 0.6778, 0.2868, 0.7635], ["O", 0.4359, 0.5251, 0.428], ["O", 0.582, 0.449, 0.7501], ["O", 0.2328, 0.3092, 0.7253], ["O", 0.2141, 0.036, 0.7375], ["O", 0.0777, 0.8334, 0.6869], ["P", 0.7939, 0.7958, 0.5518], ["N", 0.7012, 0.9678, 0.8789], ["O", 0.2534, 0.3281, 0.8433], ["O", 0.3183, 0.2788, 0.3538], ["O", 0.8479, 0.9894, 0.2893], ["O", 0.4171, 0.6474, 0.5038], ["P", 0.2236, 0.2463, 0.3091], ["P", 0.5775, 0.6147, 0.6217], ["P", 0.0255, 0.91, 0.3996], ["O", 0.7013, 0.3926, 0.6826], ["O", 0.2896, 0.8679, 0.5415], ["O", 0.9349, 0.3224, 0.3159], ["P", 0.1594, 0.3668, 0.7511], ["P", 0.1081, 0.7425, 0.793], ["O", 0.8926, 0.588, 0.8927], ["O", 0.3762, 0.8204, 0.871], ["O", 0.2819, 0.6694, 0.5848], ["N", 0.7486, 0.5808, 0.8197], ["P", 0.4357, 0.8884, 0.4211], ["P", 0.4537, 0.2629, 0.368], ["O", 0.0597, 0.7872, 0.3932], ["O", 0.6671, 0.7529, 0.5843], ["O", 0.0192, 0.8061, 0.771], ["O", 0.7893, 0.3732, 0.8418], ["O", 0.9198, 0.5629, 0.3447], ["O", 0.4029, 0.7599, 0.6809], ["O", 0.4495, 0.9265, 0.4744], ["O", 0.0698, 0.1732, 0.3311], ["O", 0.3172, 0.5748, 0.8678], ["O", 0.8109, 0.1653, 0.2461], ["O", 0.4995, 0.1252, 0.5323], ["O", 0.0482, 0.2585, 0.7896], ["P", 0.0313, 0.7099, 0.6514], ["O", 0.4193, 0.7358, 0.4203], ["P", 0.9037, 0.3111, 0.2612], ["O", 0.2096, 0.7338, 0.7631], ["O", 0.2408, 0.1771, 0.2686], ["O", 0.3146, 0.9913, 0.9011], ["O", 0.0089, 0.2574, 0.8734], ["P", 0.8811, 0.5846, 0.2505], ["P", 0.3736, 0.6065, 0.456], ["O", 0.7204, 0.8698, 0.4179], ["P", 0.2943, 0.81, 0.5919], ["P", 0.3698, 0.059, 0.735], ["O", 0.1485, 0.62, 0.384], ["O", 0.4573, 0.2137, 0.7144], ["P", 0.0903, 0.2141, 0.8373], ["P", 0.8768, 0.2706, 0.3675], ["O", 0.1673, 0.8402, 0.8375], ["P", 0.591, 0.48, 0.8051], ["O", 0.3182, 0.516, 0.2195], ["O", 0.7562, 0.2783, 0.3837], ["O", 0.613, 0.0276, 0.6814], ["O", 0.4196, 0.0454, 0.7812], ["P", 0.5599, 0.4905, 0.4357], ["O", 0.212, 0.507, 0.4463], ["P", 0.0437, 0.44, 0.6674], ["O", 0.4083, 0.1757, 0.4144], ["O", 0.1434, 0.7248, 0.9145], ["O", 0.7915, 0.1007, 0.4626], ["P", 0.9228, 0.032, 0.3366], ["O", 0.8293, 0.5909, 0.1996], ["O", 0.9118, 0.9379, 0.5515], ["O", 0.6229, 0.665, 0.6692], ["O", 0.5895, 0.9841, 0.4004], ["O", 0.6962, 0.6407, 0.4221], ["O", 0.2436, 0.4002, 0.3008], ["N", 0.4916, 0.5349, 0.8186], ["O", 0.4245, 0.9249, 0.6157], ["O", 0.9831, 0.52, 0.4549], ["N", 0.6914, 0.054, 0.894], ["P", 0.272, 0.5113, 0.5982], ["O", 0.8198, 0.4466, 0.5761], ["P", 0.8487, 0.5366, 0.8423], ["O", 0.6349, 0.5139, 0.6021], ["O", 0.2008, 0.4903, 0.6498], ["H", 0.7474, 0.6079, 0.201], ["H", 0.5273, 0.5962, 0.2121], ["H", 0.6556, 0.7457, 0.214], ["H", 0.8285, 0.0598, 0.2708], ["H", 0.3553, 0.7145, 0.8691], ["H", 0.9992, 0.6421, 0.9019], ["H", 0.001, 0.2163, 0.9041], ["H", 0.2518, 0.0283, 0.8962]]}, "structure_after_r2scan": {"lattice_angstrom": [[10.97, 0.0, 0.0], [-5.485, 9.5, 0.0], [0.0, 0.0, 28.501]], "sites_fractional": [["W", 0.1488, 0.6695, 0.0595], ["S", 0.815, 0.3357, 0.0045], ["S", 0.8151, 0.3362, 0.1149], ["W", 0.315, 0.0021, 0.0596], ["S", 0.9815, 0.6689, 0.0048], ["S", 0.9823, 0.6691, 0.1146], ["W", 0.1482, 0.1687, 0.0596], ["S", 0.8153, 0.836, 0.0046], ["S", 0.8144, 0.8349, 0.1148], ["W", 0.3144, 0.502, 0.0596], ["S", 0.9813, 0.1689, 0.0046], ["S", 0.9818, 0.1693, 0.1148], ["W", 0.482, 0.8361, 0.0599], ["S", 0.148, 0.5024, 0.0044], ["S", 0.1482, 0.5028, 0.1147], ["W", 0.4806, 0.3348, 0.059], ["S", 0.1481, 0.002, 0.0045], ["S", 0.1485, 0.0023, 0.1147], ["W", 0.6479, 0.6689, 0.0592], ["S", 0.3139, 0.3354, 0.0042], ["S", 0.3148, 0.3354, 0.1145], ["W", 0.8148, 0.0024, 0.0599], ["S", 0.481, 0.6692, 0.0045], ["S", 0.4813, 0.6685, 0.1146], ["W", 0.6485, 0.1691, 0.0598], ["S", 0.3166, 0.8362, 0.0048], ["S", 0.3149, 0.8358, 0.1149], ["W", 0.8152, 0.5024, 0.0596], ["S", 0.4819, 0.1683, 0.0044], ["S", 0.4813, 0.1692, 0.1145], ["W", 0.9819, 0.8356, 0.0597], ["S", 0.6484, 0.5022, 0.0042], ["S", 0.6465, 0.5011, 0.1135], ["W", 0.9816, 0.336, 0.0597], ["S", 0.6484, 0.0025, 0.0048], ["S", 0.6486, 0.0026, 0.1151], ["N", 0.8466, 0.0722, 0.3709], ["O", 0.5677, 0.4045, 0.4803], ["O", 0.3791, 0.978, 0.6992], ["P", 0.7341, 0.9926, 0.4163], ["O", 0.2847, 0.2404, 0.4583], ["P", 0.1618, 0.6971, 0.2691], ["O", 0.1193, 0.1214, 0.846], ["P", 0.08, 0.4692, 0.4271], ["O", 0.2733, 0.5207, 0.7768], ["O", 0.0194, 0.6273, 0.2422], ["O", 0.1638, 0.7692, 0.606], ["P", 0.6332, 0.2757, 0.831], ["P", 0.0706, 0.9254, 0.7186], ["O", 0.9699, 0.9675, 0.7065], ["P", 0.2021, 0.4515, 0.2577], ["O", 0.1812, 0.5652, 0.2848], ["P", 0.245, 0.8963, 0.8803], ["P", 0.4915, 0.9401, 0.674], ["P", 0.0384, 0.6382, 0.3624], ["P", 0.4164, 0.9985, 0.5049], ["O", 0.6164, 0.6339, 0.2157], ["P", 0.3471, 0.5432, 0.8271], ["N", 0.9325, 0.8798, 0.3573], ["O", 0.5413, 0.3584, 0.8356], ["O", 0.0459, 0.3413, 0.2408], ["O", 0.8346, 0.3758, 0.2521], ["N", 0.1661, 0.0191, 0.4055], ["O", 0.0718, 0.602, 0.6739], ["P", 0.6238, 0.3628, 0.7323], ["O", 0.9364, 0.8503, 0.4483], ["O", 0.7282, 0.7762, 0.5024], ["O", 0.0866, 0.419, 0.7178], ["O", 0.1872, 0.4563, 0.5581], ["O", 0.5742, 0.4165, 0.3875], ["O", 0.8154, 0.6404, 0.5462], ["O", 0.3309, 0.8808, 0.3872], ["O", 0.3027, 0.018, 0.4768], ["P", 0.2883, 0.1192, 0.4397], ["N", 0.8999, 0.6684, 0.6285], ["O", 0.9842, 0.6099, 0.8091], ["N", 0.4304, 0.5222, 0.597], ["P", 0.7747, 0.7712, 0.4539], ["O", 0.017, 0.3278, 0.3966], ["O", 0.536, 0.2387, 0.3231], ["O", 0.1291, 0.7351, 0.3205], ["P", 0.7995, 0.5399, 0.5937], ["O", 0.2823, 0.8115, 0.2467], ["O", 0.6754, 0.3056, 0.7743], ["O", 0.4603, 0.5251, 0.4268], ["O", 0.5774, 0.4637, 0.7565], ["O", 0.2674, 0.3332, 0.7202], ["O", 0.2228, 0.0518, 0.7297], ["O", 0.105, 0.8419, 0.6794], ["P", 0.8087, 0.7763, 0.558], ["N", 0.6468, 0.8937, 0.8689], ["O", 0.258, 0.3856, 0.8492], ["O", 0.338, 0.2822, 0.3515], ["O", 0.8717, 0.9788, 0.2875], ["O", 0.4249, 0.6447, 0.4995], ["P", 0.2288, 0.2357, 0.31], ["P", 0.5756, 0.59, 0.6229], ["P", 0.0277, 0.8849, 0.3997], ["O", 0.7245, 0.4237, 0.6945], ["O", 0.3143, 0.8756, 0.5389], ["O", 0.9306, 0.2892, 0.3169], ["P", 0.1882, 0.384, 0.746], ["P", 0.105, 0.7558, 0.7904], ["O", 0.9155, 0.6296, 0.8927], ["O", 0.3771, 0.8861, 0.874], ["O", 0.3509, 0.7062, 0.5858], ["N", 0.7524, 0.6093, 0.8232], ["P", 0.4322, 0.8652, 0.415], ["P", 0.4754, 0.2671, 0.3636], ["O", 0.0355, 0.7439, 0.3987], ["O", 0.6833, 0.7384, 0.5902], ["O", 0.0244, 0.8204, 0.7621], ["O", 0.7897, 0.4025, 0.8504], ["O", 0.9018, 0.5205, 0.3496], ["O", 0.4328, 0.7884, 0.6784], ["O", 0.4511, 0.907, 0.4678], ["O", 0.0822, 0.1514, 0.337], ["O", 0.319, 0.6394, 0.855], ["O", 0.802, 0.1315, 0.2476], ["O", 0.5397, 0.1198, 0.5227], ["O", 0.0817, 0.274, 0.7846], ["P", 0.0459, 0.7093, 0.6475], ["O", 0.4072, 0.7097, 0.4146], ["P", 0.8913, 0.2784, 0.2625], ["O", 0.2142, 0.7487, 0.7643], ["O", 0.2449, 0.1688, 0.2688], ["O", 0.2903, 0.0513, 0.8896], ["O", 0.9962, 0.2629, 0.8636], ["P", 0.8444, 0.5391, 0.256], ["P", 0.3797, 0.5916, 0.4528], ["O", 0.7143, 0.8368, 0.4182], ["P", 0.3197, 0.8241, 0.5909], ["P", 0.3796, 0.0794, 0.7366], ["O", 0.1371, 0.5891, 0.3866], ["O", 0.4745, 0.2334, 0.7165], ["P", 0.114, 0.2501, 0.8368], ["P", 0.8739, 0.2398, 0.3685], ["O", 0.151, 0.8568, 0.8344], ["P", 0.5939, 0.5097, 0.8108], ["O", 0.3057, 0.4967, 0.2207], ["O", 0.7505, 0.2425, 0.3846], ["O", 0.6332, 0.0588, 0.6788], ["O", 0.4101, 0.0646, 0.7853], ["P", 0.5726, 0.477, 0.4378], ["O", 0.2218, 0.4767, 0.442], ["P", 0.0638, 0.4441, 0.6621], ["O", 0.4277, 0.1651, 0.4066], ["O", 0.1479, 0.7961, 0.918], ["O", 0.7768, 0.0678, 0.4602], ["P", 0.9326, 0.0112, 0.3364], ["O", 0.786, 0.5381, 0.2064], ["O", 0.9356, 0.9122, 0.5588], ["O", 0.6004, 0.6281, 0.672], ["O", 0.5867, 0.9508, 0.3935], ["O", 0.7207, 0.624, 0.4317], ["O", 0.2296, 0.3812, 0.3024], ["N", 0.5008, 0.5743, 0.822], ["O", 0.429, 0.9528, 0.6167], ["O", 0.9907, 0.4825, 0.4611], ["N", 0.721, 0.0015, 0.8805], ["P", 0.2943, 0.5311, 0.5938], ["O", 0.8301, 0.4302, 0.5813], ["P", 0.8551, 0.5678, 0.8463], ["O", 0.6419, 0.4936, 0.6057], ["O", 0.2263, 0.5129, 0.6455], ["H", 0.7115, 0.5684, 0.2073], ["H", 0.5148, 0.578, 0.2117], ["H", 0.6444, 0.7135, 0.1948], ["H", 0.8379, 0.0412, 0.2687], ["H", 0.3612, 0.7869, 0.8659], ["H", 0.0405, 0.7179, 0.9061], ["H", 0.9531, 0.1964, 0.889], ["H", 0.2274, 0.0837, 0.8754]]}, "definitions": "The barrier for holes is the channel's valence edge less the insulator's, and that for electrons is the insulator's conduction edge less the channel's. By our own rule, the glass's valence edge passes over one filled level for every 20 anions, which in oxides usually puts it 0.2 to 0.7 eV under the highest, and with nitrogen can put it further. Its conduction edge passes over up to as many empty levels that are spread over fewer than ten atoms.", "notes_on_the_results": {"why_null": "Most of this design's stacks have no gap, so charge can cross their interfaces and pin the line-up. The mean barriers are left null, as are those of each stack with no gap."}, "run_times": ["r²SCAN and HSE06 on the channel in our DFT code, 2 runs (3 to 12 atoms): 22 to 28 s each on 16 vCPUs (AMD EPYC, Intel Xeon).", "melt, quench and vibrations of the glass with PET-MAD, 6 runs (115 atoms): 1,892 to 2,780 s each on 4 vCPUs (AMD EPYC).", "r²SCAN relaxation of the glass in our DFT code, 4 runs (115 atoms): 360 to 850 s each on 16 vCPUs (AMD EPYC, Intel Xeon).", "levels of the glass in our DFT code, once with HSE06 and twice with dielectric-dependent PBE0, 4 runs (115 atoms): 270 to 405 s each on 16 vCPUs (AMD EPYC).", "r²SCAN relaxation of the glass in our DFT code, with no result, 2 runs: 661 to 1,967 s each on 16 vCPUs (AMD EPYC).", "melt and quench of the film with PET-MAD, 16 runs (137 atoms): 954 to 2,561 s each on 4 vCPUs (AMD EPYC, Intel Xeon).", "relaxation of the sheet on the film with PET-MAD and D3, 16 runs (173 atoms): 258 to 877 s each on 4 vCPUs (AMD EPYC, Intel Xeon).", "r²SCAN+rVV10 relaxation of the stack in our DFT code, 16 runs (173 atoms): 67 to 237 s each on 16 vCPUs (AMD EPYC, Intel Xeon)."]}